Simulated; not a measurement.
{"formula": "V6CrGa", "space_group": "Amm2", "property": "plasma frequency and Fermi velocity", "method": {"name": "r²SCAN", "program": "The DFT code and BoltzTraP2 26.3.1", "known_error": "In our tests on 28 metals, its plasma frequencies missed the measured ones by 13% in the median and were mostly too high, most of all in the magnets Fe and FeSn, at 1.7 and 2.6 times the measured."}, "notes": ["BoltzTraP2 interpolated the bands from 1152 irreducible k-points. The sums over the Fermi surface are at 300 K, without spin–orbit coupling. The plasma frequency is Drude's, unscreened. All electrons are taken to have one mean free path λ, which isn't calculated. Correlations that make electrons heavier are left out.", "These are the figures of the magnetic order that is given, and can change much with that order.", "The remaining notes are on the crystal's structure and ground state.", "r²SCAN puts the magnetic metals Cr, Fe and Co too low in energy beside many of their compounds, so one that has been made can seem unstable, most of all where that element is among its competing phases."], "caution": "The crystal's structure or ground state is in some doubt; see the notes after the results.", "values": {"plasma_frequency_eV": 2.67, "rms_fermi_velocity_1e5_m_per_s": 1.79, "resistivity_times_mean_free_path_1e-16_ohm_m2": 13.9, "lowest_plasma_frequency_eV": 2.26, "highest_plasma_frequency_eV": 3.34, "resistivity_times_mean_free_path_along_best_axis_1e-16_ohm_m2": 9.38, "resistivity_times_mean_free_path_along_worst_axis_1e-16_ohm_m2": 18.9}, "structure": {"cell": {"a": 4.146, "b": 5.97, "c": 8.508}, "sites": [["V", "2a", 0, 0, 0], ["V", "2b", 0.5, 0, 0.2548], ["V", "4d", 0, 0.2298, 0.2562], ["V", "4e", 0.5, 0.2446, 0.5051], ["Cr", "2a", 0, 0, 0.512], ["Ga", "2b", 0.5, 0, 0.7578]], "relaxed_in": "r²SCAN", "starting_structure": "a calculated one from the Alexandria database"}, "ground_state": {"method": "r²SCAN", "program": "dft", "energy_above_hull_meV_per_atom": 69, "magnetic_order": "antiferromagnetic", "kind_of_order_is_decided_in_this_method": false}, "notes_on_the_results": {"notes": ["The plasma frequency is 3.34 eV along b, 2.27 along c and 2.26 along a, with a root mean square of 2.67. On their own k-mesh, these sums have 1.12 states per eV and atom at the Fermi level.", "The resistivity times λ is 9.38 × 10⁻¹⁶ Ω m² along b, 17.8 along a and 18.9 along c, with a harmonic mean of 13.9.", "The remaining notes are on the crystal's structure and ground state.", "Another structure of this formula, one from OQMD in space group Pm-3, lies 36 meV per atom below the crystal.", "The magnetic order is undecided, since the lowest states are too close to rank with confidence. DFT often gives a metal weak moments that the real one lacks, so this one's may not be real."]}, "run_times": {"this_property": ["r²SCAN single point with band energies, 9 runs (16 atoms, 432 k-points, spin-polarised): from 58 s (bands at 75 k-points) to 4.8 min (bands at 320 k-points) on 16 vCPUs (Intel Xeon), summing to 24 min.", "BoltzTraP2, band interpolation and Boltzmann transport, 4 runs (16 atoms): from 6 s (28 bands, 75 irreducible k-points) to 13 s (32 bands, 1,152 irreducible k-points) on 4 vCPUs (Intel Xeon), summing to 34 s.", "Together these used 6.6 vCPU-hours."]}}